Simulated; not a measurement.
{"title": "Selective deposition: binding and first reactions of Ru(dmbd)(CO)₃ [tricarbonyl(2,3-dimethylbutadiene)ruthenium] on chlorinated monoclinic HfO₂(-111), with 2.3 terminal Cl and 6.9 bridging Cl per nm²", "notation": "A star marks what is bound to the surface. dmbd is 2,3-dimethylbutadiene and CO is carbonyl.", "series": [{"series": "Selective deposition: Ru(dmbd)(CO)₃ [tricarbonyl(2,3-dimethylbutadiene)ruthenium] on each surface", "what_changes": "the surface"}, {"series": "Selective deposition: each precursor on chlorinated monoclinic HfO₂(-111), with 2.3 terminal Cl and 6.9 bridging Cl per nm²", "what_changes": "the precursor"}], "method": {"slab": "The slab was cut from the bulk crystal, with 3 trilayers, of which the lowest is held. Some of the top layer's O were each exchanged for two Cl, at places that were sought with the learned potential PET-MAD and ranked in r²SCAN+rVV10. Its back has the same ending, which is held too. For this record DFT relaxed all but the 42 held atoms of the slab's 120 (Hf₃₆O₆₀Cl₂₄), in a periodic cell of 11.87 by 12.09 Å at 114° (1.31 nm²) that is 32.5 Å high.", "dft": "Plane-wave PAW DFT, with a cutoff of 540 eV (around which the plane waves fade out), the Γ point alone, Gaussian smearing of 0.01 eV and a dipole correction. Each gas is one molecule in a box, at the same cutoff. Structures were converged on r²SCAN+rVV10's own forces, to 0.03 eV/Å unless a doubt says otherwise, by our optimiser, in which a learned potential only chooses the next point. Each energy is then a single point with a search for lower electronic states, magnetic ones included. The values in HSE06-D3(BJ), optB88-vdW, rev-vdW-DF2 and ωB97M-V are such single points on r²SCAN+rVV10's structures, and not those methods' own minima or saddles. ωB97M-V was run only where r²SCAN+rVV10 gives the slab a gap of over 1.2 eV in all the states concerned.", "search_for_poses": "Poses of the whole molecule were proposed by the learned potential PET-MAD-S 1.6.0 and another learned potential, from 240 starts and by brief heating. DFT relaxed 6 of the lowest. The bound state is the lowest that stayed whole, of those and of the reactions' own starts, and a lower one may exist.", "search_for_reactions": "The sorts of reaction were chosen by rule, from the molecule's groups and the face's sites. Each was searched with the potential PET-MAD (PET-MAD-S 1.6, learned from r²SCAN without spin), with D3(BJ) added, from many docked starts at a few sites of each kind and from the lowest poses, by climbing from half-made bonds and by driving them. A second search with a learned potential proposed further paths. DFT followed the likeliest paths of the likeliest sorts, going by their tops and by how firmly their products are held. A product is its own path's, and a lower one may lie at another site. A saddle has a negative curvature in DFT, and was followed down on both sides. No barrier was searched for between the gas, the bound state and a path's own start. A lower path, or another reaction altogether, may exist.", "warnings": "The optimiser's points go through the program's interface for dynamics, which can warn of a trajectory's energy whenever the search jumps to an unrelated structure. A real change of electronic state at a given structure shows against its single point, and is then listed as a doubt.", "states": "All of these are r²SCAN+rVV10's, unless a key names another method. An atom's number is its place in the cell, and a bonded neighbour is any atom within about 1.3 times the sum of the covalent radii, which at a saddle can be a mere contact. Energies count from the surface before the step, with any arriving gas far away. An imaginary wavenumber is from DFT's curvature along a direction that the optimiser's model gave, so its size is a lower limit. A slab's gap and edges are those of the whole thin slab at its k-points, surface states and underside included, so they aren't the material's own. Where a molecule has no bound empty level, its LUMO is a state of its box. The dipole is the whole cell's, and is positive where its positive end is on top. Lists of vibrations hold the other atoms still, and so can give a smaller imaginary one. Positions are those of the molecule and the atoms that hold it, with the vacuum along +z."}, "known_errors": ["This method's transition states missed our check against measurements: r²SCAN+rVV10 put 18 of 19, mostly of small molecules on silicon and metals, lower against the gas than experiments do, and was off by 0.38 eV on average (76% of their mean size, or 3.7 decades in a rate at 250 °C), and rev-vdW-DF2 by 0.30 eV (59%). A second check judged r²SCAN+rVV10's mean errors by pass marks that we fixed beforehand. Its measurements are mostly of small molecules, and its desorptions mostly of weakly bound ones, near 200 K. The 55 free-energy barriers to desorption from metals were 22% off, mostly too high, which passes, but is no better than guessing one value for all (rev-vdW-DF2 was 30% off, mostly too low, and misses). Without Au and Ag r²SCAN+rVV10's error is 32%, which would miss. The 31 on bare oxides and graphite were 18% off, which passes (rev-vdW-DF2 was 29% off, and misses). The 20 prefactors of desorption were 1.5 decades off, mostly too high, which only just passes, but is no better than guessing one value for all. The 16 free-energy barriers to a first reaction on metals were 26% off, mostly too low, which misses (rev-vdW-DF2 was 26% off, mostly too low, and misses). The 14 free-energy barriers to a layer's decomposition on metals were 51% off, mostly too high, which misses, and is no better than guessing one value for all (rev-vdW-DF2 was 50% off, and misses). The worst was four times too high, in a perfect layer that left its fragments no free site, and 3 more layers gave no value. The 10 chances that a precursor reacts at a collision were 4.2 decades off, too high in 8, which misses, and is no better than guessing one value for all (rev-vdW-DF2 was 4.0 decades off, too high in 8, and misses). About half of those references are our estimates from the dose that saturates a face, whereas the calculation is for its best site. The 12 chances that H₂ or CH₄ reacts at a collision with a metal were 1.6 decades off, too high in 12, which passes (rev-vdW-DF2 was 1.0 decades off, too high in 10, and passes). The 43 full layers' densities were 27% off, which misses. On metals the outcome was right for 42 of 43 molecules that react on heating, and 18 of 27 that leave whole, which misses. Another 5 of its slowest cases hadn't ended. No rate was checked for a precursor of Mo, Ru or Hf, on a native oxide, or for any precursor on a layer.", "In r²SCAN+rVV10, 39 bound states moved by 0.02 eV on average (1% of the binding), and by 0.2 eV at most. The tops of 34 fastest reactions moved by 0.11 eV (11% of the barrier): four were lower by 0.1 to 0.5 eV, and three were higher, the worst by 0.8 and 1.2 eV. Once a slower reaction's top fell by 0.5 eV, which made it the fastest. Both searches share their potentials and their rules for sites, so they can miss the same path.", "Outside the rates, energies are electronic ones, extrapolated to no smearing, with no zero-point, thermal or entropy terms and no spin–orbit coupling. They hold for this slab and coverage, and the slab's size wasn't varied for this case.", "The face is one ideal slab, without steps, defects or impurities other than any that its description names, and it carries one such molecule in each cell.", "These are calculated steps on ideal slabs, and no forecast of whether or where a film grows, even where the methods agree. A rule that we built on such steps called 22 of 50 published cases of selective deposition rightly (44%), where always saying “no selectivity” gets 25."], "doubts": ["Its Cl are crowded, as close as about 3 Å, so taking one off also releases strain."], "binding": {"value": {"quantity": "adsorption energy, which is negative where it binds. With its sign turned it's the barrier to desorption, if none lies in the way of adsorption", "eV": {"r²SCAN+rVV10": -0.62, "HSE06-D3(BJ)": -0.74, "optB88-vdW": -0.75, "rev-vdW-DF2": -0.52, "ωB97M-V": -0.7}, "agreement": "The slab's 5 methods with dispersion agree on the sign, and span 0.23 eV, or 37% of r²SCAN+rVV10's value."}, "relaxed_poses_above_the_lowest_in_r²SCAN+rVV10_eV": "0.00, 0.04, 0.06, 0.07, 0.12, 1.90 (it reacted). These are the relaxations' own energies, before any search for a lower magnetic state.", "held_by": "no bond or hydrogen bond, going by distances", "shortest_distances_Å": {"its H to the face's Cl": 2.82}, "states": {"the surface alone": {"bonded_neighbours_Å": {"Cl115": "Hf106 2.56, Hf94 2.70", "Cl120": "Hf101 2.42"}, "bader_charges_e": {"Cl115": -0.66, "Cl120": -0.67}, "gap_eV": {"r²SCAN+rVV10": 3.65, "HSE06-D3(BJ)": 4.64}, "band_edges_from_the_vacuum_eV": {"r²SCAN+rVV10": {"highest_filled": -7.85, "lowest_empty": -4.2}, "HSE06-D3(BJ)": {"highest_filled": -8.45, "lowest_empty": -3.81}}, "dipole_e_Å": -0.02}, "the free molecule": {"bonded_neighbours_Å": {"Ru121": "C140 1.91, C138 1.91, C142 1.91, C127 2.20, C122 2.20, C125 2.21, C123 2.21", "H131": "C124 1.09", "O141": "C140 1.15"}, "bader_charges_e": {"Ru121": 0.87, "H131": 0.01, "O141": -1.19}, "homo_lumo_gap_eV": {"r²SCAN+rVV10": 4.22, "HSE06-D3(BJ)": 5.02}}, "the bound molecule": {"bonded_neighbours_Å": {"Cl115": "Hf106 2.56, Hf94 2.66", "Cl120": "Hf101 2.43", "Ru121": "C140 1.91, C142 1.91, C138 1.91, C127 2.20, C122 2.21, C125 2.22, C123 2.22", "H131": "C124 1.09", "O141": "C140 1.15"}, "bader_charges_e": {"Cl115": -0.66, "Cl120": -0.68, "Ru121": 0.87, "H131": 0.02, "O141": -1.21, "sum over the atoms from the gas": -0.01}, "gap_eV": {"r²SCAN+rVV10": 1.67, "HSE06-D3(BJ)": 2.43}, "dipole_e_Å": 0.03}}, "vibrations": {"method": "r²SCAN+rVV10, harmonic, with imaginary wavenumbers written as negative", "moving_atoms": "C9H10O3Ru", "zero_point_energy_less_the_reactants_eV": 0.02, "wavenumbers_per_cm": [3196, 3188, 3135, 3118, 3115, 3108, 3087, 3079, 3018, 3008, 2090, 2034, 2001, 1511, 1503, 1492, 1486, 1469, 1466, 1437, 1403, 1397, 1350, 1276, 1205, 1044, 1042, 1021, 1005, 1003, 947, 932, 924, 824, 793, 728, 624, 590, 572, 536, 513, 508, 489, 477, 462, 459, 452, 447, 436, 400, 387, 358, 334, 209, 201, 177, 170, 109, 104, 102, 84, 77, 68, 56, 49, 32, 26, 19, 8]}, "positions_Å": "Hf94 1.47 -1.65 14.57; Hf101 -1.77 -0.31 14.98; Hf106 4.25 -0.23 15.14; Cl115 2.30 -0.43 16.78; Cl120 -2.52 -0.03 17.27; Ru121 2.05 1.93 20.87; C122 0.31 2.20 22.19; C123 -0.08 1.36 21.10; C124 -1.21 1.76 20.19; C125 0.69 0.18 20.90; C126 0.42 -0.78 19.78; C127 1.77 -0.03 21.83; H128 -0.18 3.17 22.26; H129 0.54 1.77 23.16; H130 -1.36 2.84 20.22; H131 -1.05 1.46 19.16; H132 -2.14 1.29 20.53; H133 0.04 -0.30 18.88; H134 -0.33 -1.51 20.10; H135 1.32 -1.34 19.53; H136 2.45 -0.84 21.59; H137 1.61 0.11 22.89; C138 1.64 3.51 19.87; O139 1.30 4.45 19.32; C140 3.36 1.25 19.66; O141 4.19 0.79 19.01; C142 3.29 2.67 22.13; O143 3.99 3.09 22.93"}, "reactions": [{"sort": "loss of its CO to the gas", "equation": "Ru(dmbd)(CO)₃ → Ru(dmbd)(CO)₂* + CO", "reacting_bonds": {"where_the_path's_search_began": "at a Cl atom bonded to one Hf", "bonds_to_form": ["Ru121–Cl119"], "bonds_to_break": ["Ru121–C138"]}, "outcome": "One saddle was found on the path.", "values": [{"quantity": "barrier, from the bound molecule to the highest saddle", "eV": {"r²SCAN+rVV10": 1.74, "HSE06-D3(BJ)": 1.73, "optB88-vdW": 1.62, "rev-vdW-DF2": 1.69}, "agreement": "The slab's 4 methods with dispersion span 0.12 eV, or 7% of r²SCAN+rVV10's value."}, {"quantity": "energy of the highest saddle, from the reactants apart", "eV": {"r²SCAN+rVV10": 1.12, "HSE06-D3(BJ)": 0.99, "optB88-vdW": 0.87, "rev-vdW-DF2": 1.17}, "agreement": "The slab's 4 methods with dispersion agree on the sign, and span 0.30 eV, or 27% of r²SCAN+rVV10's value."}, {"quantity": "reaction energy with all the products on the surface, from the reactants apart", "eV": {"r²SCAN+rVV10": 0.83, "HSE06-D3(BJ)": 0.6, "optB88-vdW": 0.58, "rev-vdW-DF2": 0.9}, "agreement": "The slab's 4 methods with dispersion agree on the sign, and span 0.32 eV, or 39% of r²SCAN+rVV10's value."}, {"quantity": "reaction energy with the by-product in the gas, from the reactants apart", "eV": {"r²SCAN+rVV10": 1.02, "HSE06-D3(BJ)": 0.81, "optB88-vdW": 0.82, "rev-vdW-DF2": 1.07}, "agreement": "The slab's 4 methods with dispersion agree on the sign, and span 0.26 eV, or 25% of r²SCAN+rVV10's value."}, {"quantity": "desorption energy of the by-product, which includes the surface's relaxation afterwards, with no barrier searched for", "eV": {"r²SCAN+rVV10": 0.19, "HSE06-D3(BJ)": 0.22, "optB88-vdW": 0.24, "rev-vdW-DF2": 0.17}, "agreement": "The slab's 4 methods with dispersion agree on the sign, and span 0.07 eV, or 37% of r²SCAN+rVV10's value."}], "notes": ["Where two minima follow each other on the path, the saddle between them wasn't located. They can differ in conformation or in bonding."], "states": [{"state": "the path's start", "is": "a minimum", "energy_eV": -0.45, "lengths_Å": {"Ru121–Cl119": 4.08, "Ru121–C138": 1.9}, "bonded_neighbours_Å": {"Cl119": "Hf102 2.42", "Ru121": "C138 1.90, C140 1.91, C142 1.92, C127 2.20, C122 2.21, C125 2.21, C123 2.22", "C138": "O139 1.15, Ru121 1.90"}, "bader_charges_e": {"Cl119": -0.67, "Ru121": 0.87, "C138": 0.98, "sum over the atoms from the gas": -0.01}, "gap_eV": {"r²SCAN+rVV10": 1.84, "HSE06-D3(BJ)": 2.61}, "dipole_e_Å": 0.3}, {"state": "intermediate 1", "is": "a minimum", "energy_eV": -0.43, "lengths_Å": {"Ru121–Cl119": 4.23, "Ru121–C138": 1.9}}, {"state": "the saddle", "is": "a saddle", "energy_eV": 1.12, "lengths_Å": {"Ru121–Cl119": 2.97, "Ru121–C138": 2.68}, "angles_deg": {"C138–Ru121–Cl119": 66}, "imaginary_wavenumber_per_cm": 99, "bonded_neighbours_Å": {"Cl119": "Hf102 2.46", "Ru121": "C142 1.87, C140 1.88, C127 2.10, C122 2.22, C125 2.23, C123 2.28", "C138": "O139 1.14"}, "bader_charges_e": {"Cl119": -0.68, "Ru121": 0.83, "C138": 1.11}, "gap_eV": {"r²SCAN+rVV10": 0.99, "HSE06-D3(BJ)": 1.75}, "dipole_e_Å": 0.19}, {"state": "the path's end", "is": "a minimum", "energy_eV": 0.83, "lengths_Å": {"Ru121–Cl119": 2.63, "Ru121–C138": 4.27}, "bonded_neighbours_Å": {"Cl119": "Hf102 2.51, Ru121 2.63", "Ru121": "C142 1.87, C140 1.88, C127 2.10, C125 2.21, C122 2.22, C123 2.25, Cl119 2.63", "C138": "O139 1.13"}, "bader_charges_e": {"Cl119": -0.68, "Ru121": 0.82, "C138": 1.2}, "gap_eV": {"r²SCAN+rVV10": 1.14, "HSE06-D3(BJ)": 1.91}, "dipole_e_Å": 0.05}, {"state": "the surface after the step", "is": "a minimum", "lengths_Å": {"Ru121–Cl119": 2.63}, "bonded_neighbours_Å": {"Cl119": "Hf102 2.51, Ru121 2.63", "Ru121": "C142 1.87, C140 1.87, C127 2.10, C125 2.20, C122 2.22, C123 2.25, Cl119 2.63"}, "bader_charges_e": {"Cl119": -0.68, "Ru121": 0.82}, "gap_eV": {"r²SCAN+rVV10": 1.1, "HSE06-D3(BJ)": 1.88}, "band_edges_from_the_vacuum_eV": {"r²SCAN+rVV10": {"highest_filled": -5.26, "lowest_empty": -4.16}, "HSE06-D3(BJ)": {"highest_filled": -5.73, "lowest_empty": -3.85}}, "dipole_e_Å": 0.01}, {"state": "the leaving gas", "is": "a molecule of CO", "bonded_neighbours_Å": {"C138": "O139 1.13"}, "bader_charges_e": {"C138": 1.21}, "homo_lumo_gap_eV": {"r²SCAN+rVV10": 7.82, "HSE06-D3(BJ)": 9.19}}], "vibrations_at_its_top": {"method": "r²SCAN+rVV10, harmonic, with imaginary wavenumbers written as negative", "moving_atoms": "C9H10O3Ru", "zero_point_energy_less_the_reactants_eV": -0.05, "wavenumbers_per_cm": [3183, 3157, 3139, 3113, 3104, 3086, 3079, 3078, 3024, 3011, 2075, 2017, 1972, 1512, 1505, 1491, 1484, 1471, 1465, 1441, 1403, 1394, 1347, 1266, 1200, 1048, 1036, 1026, 1015, 996, 992, 925, 894, 845, 767, 725, 627, 587, 578, 536, 519, 507, 490, 476, 459, 438, 416, 398, 353, 324, 250, 218, 187, 181, 152, 141, 104, 99, 96, 84, 80, 61, 53, 50, 28, 22, 14, -10, -100]}, "positions_Å": {"the saddle": "Hf102 -1.10 7.04 14.95; Cl119 -1.97 7.35 17.23; Ru121 -1.17 7.66 20.07; C122 -3.19 8.50 20.47; C123 -3.19 7.19 21.03; C124 -4.20 6.20 20.54; C125 -2.13 6.83 21.91; C126 -1.97 5.48 22.53; C127 -1.16 7.88 22.16; H128 -3.90 8.68 19.67; H129 -3.00 9.36 21.10; H130 -4.38 6.34 19.47; H131 -3.92 5.16 20.70; H132 -5.15 6.38 21.06; H133 -2.34 4.67 21.91; H134 -2.52 5.43 23.48; H135 -0.92 5.28 22.75; H136 -0.27 7.59 22.70; H137 -1.51 8.87 22.43; C138 -1.50 5.12 19.32; O139 -0.76 4.26 19.24; C140 0.56 6.94 20.05; O141 1.64 6.54 20.05; C142 -0.61 9.36 19.53; O143 -0.31 10.47 19.40", "the surface after the step": "Hf102 -1.10 7.04 14.96; Cl119 -1.98 7.32 17.29; Ru121 -1.22 8.23 19.63; C122 -3.27 8.93 20.15; C123 -3.18 7.54 20.49; C124 -4.12 6.55 19.86; C125 -2.10 7.12 21.31; C126 -1.88 5.70 21.72; C127 -1.21 8.19 21.73; H128 -3.99 9.20 19.39; H129 -3.12 9.69 20.91; H130 -4.67 7.02 19.05; H131 -3.61 5.67 19.47; H132 -4.84 6.21 20.61; H133 -2.21 4.98 20.96; H134 -2.43 5.48 22.64; H135 -0.82 5.52 21.92; H136 -0.30 7.87 22.23; H137 -1.63 9.10 22.15; C140 0.42 7.32 19.55; O141 1.42 6.76 19.57; C142 -0.58 9.95 19.29; O143 -0.20 11.05 19.23"}}], "rates": {"about": "Rates are by transition-state theory, from each named method's energies on r²SCAN+rVV10's structures, with a value for each temperature. The spread is the range of the methods' logarithms. rev-vdW-DF2 and optB88-vdW are close kin, so their agreement shows little. Gases are ideal, with their translation, rigid rotation, symmetry number and spin. Calculated vibrations are r²SCAN+rVV10's harmonic ones, of the whole molecule and of the surface's light atoms that it engages. A small imaginary one counts as real, and any under 50 cm⁻¹ is raised to that. Every site is taken to cover 0.2 nm², to match the calculated one, to ignore its neighbours and to trap each molecule that strikes it while it's empty. Desorption follows from that by detailed balance. “At once” marks a constant over kT/h, about 10¹³ s⁻¹, where this theory fails and no spread is given. A reaction's rate is how fast an unreacted site is converted for good, if that were its only reaction. A product can fall back until its by-product leaves, or until a further step uses it up, which is assumed to take a second. Only the time that a site spends unreacted is counted, so a rate can exceed that step's. The rate includes the wait for a molecule, so it can't exceed the collisions, and methods that all reach that limit may still differ on the barrier. Tunnelling, other conformers and a weakly bound molecule's free gliding are left out, so the spread isn't the whole error. These are single steps on an ideal face, and not rates of growth.", "celsius": [150, 250, 350, 450], "gas_pressure_Pa": 10, "log10_collisions_with_a_site_per_second": [4.2, 4.1, 4.1, 4.1], "the_whole_molecule": {"vibrations": "calculated", "entropy_of_adsorption_J_per_mol_K_at_250_C_and_1_bar": -195, "desorption": {"log10_rate_constant_per_second": {"r²SCAN+rVV10": [12.0, "at once", "at once", "at once"], "rev-vdW-DF2": ["at once", "at once", "at once", "at once"], "optB88-vdW": [10.4, 11.9, 12.9, "at once"], "HSE06-D3(BJ)": [10.6, 12.1, 13.0, "at once"], "ωB97M-V": [11.1, 12.4, "at once", "at once"]}}, "log10_share_of_sites_taken_if_it_did_not_react": {"r²SCAN+rVV10": [-7.8, -9.1, -9.9, -10.4], "rev-vdW-DF2": [-9.0, -10.0, -10.7, -11.1], "optB88-vdW": [-6.2, -7.8, -8.8, -9.5], "HSE06-D3(BJ)": [-6.4, -7.9, -8.9, -9.6], "ωB97M-V": [-6.9, -8.3, -9.2, -9.9], "spread": [2.8, 2.2, 1.9, 1.6]}}, "reactions": [{"equation": "Ru(dmbd)(CO)₃ → Ru(dmbd)(CO)₂* + CO", "vibrations": "calculated", "over_its_transition_state_from_the_bound_molecule": {"log10_prefactor_per_second_at_250_C": 14.0, "arrhenius_activation_energy_eV_at_250_C": {"r²SCAN+rVV10": 1.72, "rev-vdW-DF2": 1.66, "optB88-vdW": 1.6, "HSE06-D3(BJ)": 1.71}, "log10_rate_constant_per_second": {"r²SCAN+rVV10": [-6.4, -2.5, 0.1, 2.0], "rev-vdW-DF2": [-5.8, -2.0, 0.5, 2.4], "optB88-vdW": [-5.0, -1.4, 1.1, 2.9], "HSE06-D3(BJ)": [-6.3, -2.4, 0.2, 2.1], "spread": [1.4, 1.1, 1.0, 0.9]}}, "log10_reverse_rate_constant_per_second": {"r²SCAN+rVV10": [8.3, 8.9, 9.4, 9.7], "rev-vdW-DF2": [8.5, 9.1, 9.5, 9.8], "optB88-vdW": [8.3, 8.9, 9.4, 9.7], "HSE06-D3(BJ)": [7.0, 7.9, 8.5, 8.9], "spread": [1.5, 1.2, 1.0, 0.9]}, "desorption_of_its_by_product": {"log10_rate_constant_per_second": {"r²SCAN+rVV10": [12.9, "at once", "at once", "at once"], "rev-vdW-DF2": ["at once", "at once", "at once", "at once"], "optB88-vdW": [12.3, 12.7, 12.9, 13.0], "HSE06-D3(BJ)": [12.6, 12.9, 13.1, 13.2]}}, "log10_chance_that_a_colliding_molecule_reacts_before_it_leaves": {"r²SCAN+rVV10": [-18.5, -15.7, -13.9, -12.5], "rev-vdW-DF2": [-19.1, -16.2, -14.3, -12.8], "optB88-vdW": [-15.5, -13.3, -11.8, -10.7], "HSE06-D3(BJ)": [-16.9, -14.5, -12.8, -11.6], "spread": [3.6, 2.9, 2.5, 2.1]}, "log10_rate_per_site_per_second": {"r²SCAN+rVV10": [-14.3, -11.6, -9.7, -8.4], "rev-vdW-DF2": [-14.9, -12.1, -10.2, -8.7], "optB88-vdW": [-11.3, -9.2, -7.7, -6.6], "HSE06-D3(BJ)": [-12.8, -10.4, -8.7, -7.5], "spread": [3.6, 2.9, 2.5, 2.1]}}]}, "run_times": ["placing of the adsorbate's starts, by geometry alone: 5 s on 4 vCPUs (Intel Xeon).", "relaxations with a learned potential, and not DFT, 2 runs (143 atoms): 2 to 58 s each on one shared H100.", "anneals by molecular dynamics, and relaxations with a learned potential, and not DFT, 3 runs (141 to 143 atoms): 36 to 68 s each on one shared H100.", "search for poses with the learned potential PET-MAD-S 1.6.0 and D3 (143 atoms): 1,283 s on 16 vCPUs (Intel Xeon).", "r²SCAN+rVV10 relaxation, with the learned potential PET-MAD choosing the steps, 14 runs (120 to 143 atoms): 68 to 1,078 s each on 16 vCPUs (AMD EPYC, Intel Xeon).", "r²SCAN+rVV10 single point, with a search for lower electronic states, 18 runs (120 to 143 atoms): 156 to 1,141 s each on 16 vCPUs (AMD EPYC, Intel Xeon).", "r²SCAN+rVV10 relaxation of a molecule in the DFT code, with the learned potential PET-MAD choosing the steps (23 atoms): 43 s on 16 vCPUs (AMD EPYC).", "r²SCAN+rVV10 single point of a molecule in the DFT code, with a search for lower electronic states (23 atoms): 45 s on 16 vCPUs (AMD EPYC).", "search for the step's paths with the learned potential PET-MAD and D3(BJ) (143 atoms): 7,339 s on 16 vCPUs (AMD EPYC).", "first guesses at the step's saddles with the learned potential PET-MAD and D3(BJ) (143 atoms): 681 s on 16 vCPUs (AMD EPYC).", "searches for saddles and their ends with a learned potential, and not DFT, 3 runs (143 atoms): 69 to 360 s each on one shared H100.", "turning groups about their bonds, with no energies: 3 s on 4 vCPUs (Intel Xeon).", "checks of the proposed structures with the learned potential PET-MAD and D3(BJ) (143 atoms): 677 s on 8 vCPUs (AMD EPYC).", "r²SCAN+rVV10 search for saddles and their ends in the DFT code, with the learned potential PET-MAD choosing the steps, 2 runs (143 atoms): 5,938 to 8,860 s each on 32 vCPUs (AMD EPYC, Intel Xeon).", "r²SCAN+rVV10 relaxation of a molecule in the DFT code, with the learned potential PET-MAD choosing the steps, 2 runs (2 atoms): 27 to 40 s each on 8 vCPUs (Intel Xeon).", "r²SCAN+rVV10 single point of a molecule in the DFT code, with a search for lower electronic states, 2 runs (2 atoms): 37 to 52 s each on 8 vCPUs (Intel Xeon).", "rev-vdW-DF2 single point of a molecule in the DFT code, with a search for lower electronic states (23 atoms): 19 s on 16 vCPUs (AMD EPYC).", "optB88-vdW single point of a molecule in the DFT code, with a search for lower electronic states (23 atoms): 19 s on 16 vCPUs (AMD EPYC).", "HSE06-D3(BJ) single point of a molecule in the DFT code, with a search for lower electronic states (23 atoms): 10 s on one H200.", "rev-vdW-DF2 single point of a molecule in the DFT code, with a search for lower electronic states, 2 runs (2 atoms): 12 to 41 s each on 8 vCPUs (AMD EPYC, Intel Xeon).", "optB88-vdW single point of a molecule in the DFT code, with a search for lower electronic states, 2 runs (2 atoms): 36 to 44 s each on 8 vCPUs (Intel Xeon).", "HSE06-D3(BJ) single point of a molecule in the DFT code, with a search for lower electronic states, 2 runs (2 atoms): 34 to 45 s each on 8 vCPUs (Intel Xeon).", "rev-vdW-DF2 single point, with a search for lower electronic states, 2 runs (120 to 143 atoms): 136 to 140 s each on 16 vCPUs (AMD EPYC).", "optB88-vdW single point, with a search for lower electronic states, 2 runs (120 to 143 atoms): 133 to 162 s each on 16 vCPUs (Intel Xeon).", "HSE06-D3(BJ) single point, with a search for lower electronic states, 2 runs (120 to 143 atoms): 609 to 881 s each on 16 vCPUs (AMD EPYC).", "rev-vdW-DF2 single points on 4 structures in the DFT code, with a search for lower electronic states, 2 runs (143 atoms): 383 to 581 s each on 16 vCPUs (AMD EPYC, Intel Xeon).", "optB88-vdW single points on 4 structures in the DFT code, with a search for lower electronic states, 2 runs (143 atoms): 338 to 418 s each on 16 vCPUs (AMD EPYC).", "HSE06-D3(BJ) single points on 4 structures in the DFT code, with a search for lower electronic states, 2 runs (143 atoms): 2,563 to 9,800 s each on 16 vCPUs (AMD EPYC, Intel Xeon).", "r²SCAN+rVV10 force constants by finite differences in the DFT code, 10 runs (23 to 143 atoms): 292 to 4,684 s each on 16 vCPUs (AMD EPYC, Intel Xeon).", "ωB97M-V single point, with a search for lower electronic states, 2 runs (120 to 143 atoms): 3,245 to 4,047 s each on 16 vCPUs (AMD EPYC, Intel Xeon).", "ωB97M-V single point of a molecule in the DFT code, with a search for lower electronic states (23 atoms): 23 s on one H200.", "r²SCAN+rVV10 force constants by finite differences in the DFT code (2 atoms): 34 s on 8 vCPUs (AMD EPYC)."]}